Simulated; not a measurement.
{"formula": "WRh2Pt", "space_group": "Ama2", "property": "relaxed structure and formation energy", "method": {"name": "r²SCAN", "program": "dft", "known_error": "On alloys and other crystals with few anions or none in our tests, it missed measured formation enthalpies by 0.05 eV per atom and volumes by 1.5% on average. Its competing phases and elements may have used any of our builds. Put on one zero, their energies agreed within 0.13 meV per atom in nine of ten, but about one magnetic run in fifty ended in another state."}, "notes": ["A learned potential took the relaxation's first steps, and DFT finished it. No distortion of lower symmetry was looked for, except any that an order of spins or orbitals brings, so the crystal may be unstable against one.", "The values with spin–orbit coupling rest on a further run, with no atom moved. All the others leave it out.", "The hull is built from a list of measured and predicted phases of these elements, in the same method. Most of those were relaxed by a learned potential and then loosely by DFT, which in a few left the potential's cell as it was.", "In our tests the cohesive energies of 22 transition metals missed by 0.4 eV per atom on average, and a compound carries its elements' errors in proportion.", "The states at the Fermi level are averaged over about 0.1 eV.", "A label such as Rh1 counts that element's sites, in the structure's order.", "The formation energy is relative to bcc W, fcc Rh and fcc Pt.", "Our list of phases has no other structure of this formula, so none was compared."], "structure": {"cell": {"a": 4.402, "b": 9.564, "c": 5.489}, "sites": [["W", "4b", 0.25, 0.1685, 0], ["Rh", "4b", 0.25, 0.1686, 0.4913], ["Rh", "4b", 0.25, 0.4182, 0.7455], ["Pt", "4b", 0.25, 0.4143, 0.2494]], "relaxed_in": "r²SCAN", "before_relaxation": {"source": "a calculated one from the Open Quantum Materials Database", "space_group": "Ama2", "cell": {"a": 4.421, "b": 9.616, "c": 5.53}, "sites": [["W", "4b", 0.25, 0.1678, 0], ["Rh", "4b", 0.25, 0.1685, 0.4918], ["Rh", "4b", 0.25, 0.4178, 0.7456], ["Pt", "4b", 0.25, 0.414, 0.2492]]}}, "values": {"formation_energy_eV_per_atom": -0.27, "energy_above_hull_meV_per_atom": 20, "cohesive_energy_eV_per_atom": 6.4, "band_gap_eV": 0.0, "states_at_fermi_level_per_eV_per_atom": 0.66, "unenhanced_sommerfeld_coefficient_mJ_per_K2_per_mol_of_atoms": 1.56, "density_g_per_cm3": 16.81, "volume_Å3_per_atom": 14.44, "magnetic_order": "none", "formation_energy_with_spin_orbit_eV_per_atom": -0.263, "band_gap_with_spin_orbit_eV": 0.0, "states_at_fermi_level_with_spin_orbit_per_eV_per_atom": 0.69, "dimensions_of_bonding": 3, "is_polar": true, "nearest_neighbours_Å": {"Rh–Pt": 2.7, "Rh–Rh": 2.7, "W–Rh": 2.7}, "neighbours": {"W": "8 Rh at 2.70 to 2.79 Å and 4 Pt (2 at 2.71, 1 at 2.72 and 1 at 2.79 Å) [anticuboctahedron]", "Rh1": "4 W (3 at 2.70 and 1 at 2.79 Å), 4 Pt (1 at 2.70, 2 at 2.73 and 1 at 2.81 Å) and 4 Rh (2 at 2.71, 1 at 2.75 and 1 at 2.77 Å) [anticuboctahedron]", "Rh2": "6 Rh at 2.70 to 2.77 Å, 4 W (2 at 2.71, 1 at 2.75 and 1 at 2.77 Å) and 2 Pt at 2.72 and 2.77 Å [anticuboctahedron]", "Pt": "6 Rh at 2.70 to 2.81 Å, 4 W (2 at 2.71, 1 at 2.72 and 1 at 2.79 Å) and 2 Pt at 2.74 Å [anticuboctahedron]"}, "shortest_distances_of_other_pairs_Å": {"W–W": 3.85}, "lowest_mixture_of_other_formulas": [{"formula": "WRhPt2", "space_group": "Pmmn", "share_of_atoms": 0.5, "formation_energy_eV_per_atom": -0.3, "structure_is_from": "Alexandria"}, {"formula": "WRh3", "space_group": "P6_3/mmc", "share_of_atoms": 0.5, "formation_energy_eV_per_atom": -0.28, "structure_is_from": "the Materials Project"}], "energy_above_that_mixture_meV_per_atom": 20}, "notes_on_the_results": {"notes": ["No lower state came from starting with parallel or opposed spins."]}, "run_times": {"relaxation_and_ground_state": ["The learned potential PET-MAD, first guess at the structure, which DFT may not use (8 atoms): 14 s on 4 vCPUs (Intel Xeon).", "r²SCAN single point, 11 runs: from 8 s (8 atoms, 256 k-points, light settings) to 55 s (16 atoms, 128 k-points, spin-polarised, light settings) on 4 vCPUs (AMD EPYC), summing to 4.9 min.", "r²SCAN relaxation (8 atoms, 336 k-points, 5 steps): 11 s on 16 vCPUs (AMD EPYC).", "r²SCAN single point with band energies (8 atoms, 360 k-points, bands at 311 k-points): 14 s on 16 vCPUs (AMD EPYC).", "r²SCAN single point with density of states (8 atoms, 189 k-points, 1,512-point k-mesh for the density of states): 13 s on 16 vCPUs (AMD EPYC).", "r²SCAN+SOC single point with density of states (8 atoms, 189 k-points, 1,512-point k-mesh for the density of states): 34 s on 16 vCPUs (AMD EPYC).", "Together these used 40 vCPU-minutes."]}}